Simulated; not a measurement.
{"formula": "Ca2Ni3IrSn4", "space_group": "P-4m2", "property": "Mössbauer parameters", "of": {"nucleus": "119Sn"}, "method": {"name": "r²SCAN", "program": "dft", "known_error": "In our tests its isomer shifts missed 27 measured ones by 0.12 mm/s on average, and its splittings were typically a quarter off, and too large for tin(II)."}, "notes": ["The parameters are for atoms at rest. Velocities are for the γ ray of 23.87 keV. The splitting has the sign of eQVzz, for the excited level's tabulated quadrupole moment Q of −132 mb (Stone, IAEA, INDC(NDS)-0833, 2021). A site's number counts its element's sites in the structure's order.", "The hyperfine field rests on the calculated magnetic order, leaves out its orbital and dipolar parts, and isn't given as a value. At Sb in Pd₂MnSb it was 15% too large (Phys. Rev. C 13, OSTI 7362589).", "The isomer shift is against CaSnO₃ or SnO₂, from the density at the nucleus by a straight line that is fitted to the measured shifts of 27 sites. How well it ranks similar crystals hasn't been tested.", "Spin–orbit coupling is left out, which can move the gradients at and beside Ir and Sn. In our tests it moved some heavy elements' by next to nothing, and Bi's in Bi₂Se₃ by over half.", "The gradients are those of the magnetic state, whose order, uneven filling of the orbitals or slight distortion can give a site a gradient or an asymmetry that the structure's symmetry forbids."], "caution": "The crystal's structure or ground state is in some doubt; see the notes after the results.", "values": {"sites": {"Sn1": {"isomer_shift_mm_per_s": 1.71, "quadrupole_splitting_mm_per_s": 1.02, "Vzz_1e21_V_per_m2": -12.3, "asymmetry": 0, "Vzz_axis": "along c", "contact_hyperfine_field_T": null}, "Sn2": {"isomer_shift_mm_per_s": 1.7, "quadrupole_splitting_mm_per_s": 0.98, "Vzz_1e21_V_per_m2": -11.8, "asymmetry": 0, "Vzz_axis": "along c", "contact_hyperfine_field_T": null}, "Sn3": {"isomer_shift_mm_per_s": 1.68, "quadrupole_splitting_mm_per_s": -0.71, "Vzz_1e21_V_per_m2": 8.37, "asymmetry": 0.36, "Vzz_axis": "at right angles to c", "contact_hyperfine_field_T": null}}, "mean_isomer_shift_mm_per_s": 1.69}, "structure": {"cell": {"a": 4.34, "c": 10.625}, "sites": [["Ca", "2g", 0, 0.5, 0.2465], ["Ni", "1a", 0, 0, 0], ["Ni", "2g", 0, 0.5, 0.6296], ["Ir", "1b", 0.5, 0.5, 0], ["Sn", "1c", 0.5, 0.5, 0.5], ["Sn", "1d", 0, 0, 0.5], ["Sn", "2g", 0, 0.5, 0.8651]], "relaxed_in": "r²SCAN", "starting_structure": "a calculated one from the Alexandria database"}, "ground_state": {"method": "r²SCAN", "program": "dft", "energy_above_hull_meV_per_atom": 47, "magnetic_order": "antiferromagnetic", "kind_of_order_is_decided_in_this_method": false}, "notes_on_the_results": {"notes": ["At Sn1 the calculation gives a contact hyperfine field of zero.", "At Sn2 the calculation gives a contact hyperfine field of zero.", "At Sn3 the calculation gives a contact hyperfine field of zero.", "By Löwdin's projections, Sn1's valence shell holds 1.41 s and 2.97 p electrons, of which the p orbital along the axis of Vzz holds 1.17 electrons, and the two across it 0.90 each on average; Sn2's valence shell holds 1.40 s and 2.97 p electrons, of which the p orbital along the axis of Vzz holds 1.16 electrons, and the two across it 0.90 each on average; Sn3's valence shell holds 1.44 s and 3.07 p electrons, of which the p orbital along the axis of Vzz holds 1.02 electrons, and the two across it 1.02 each on average. These counts move charge from anions to cations, so they compare only between sites with like neighbours, and to about 0.03 electron. In our tests such counts followed large changes of a gradient, but not always those of about 10%. In a few test crystals an s electron was worth about +3.6 mm/s of shift, and a p electron −0.4.", "The remaining notes are on the crystal's structure and ground state.", "The magnetic order is undecided, since the lowest states are too close to rank with confidence. DFT often gives a metal weak moments that the real one lacks, so this one's may not be real."]}, "run_times": {"this_property": ["r²SCAN single point with electric field gradients, 2 runs (20 atoms, spin-polarised): 2.2 min (243 k-points) and 3.7 min (512 k-points) on 16 vCPUs (AMD EPYC).", "r²SCAN single point (20 atoms, 243 k-points, spin-polarised): 2.5 min on 16 vCPUs (AMD EPYC).", "Together these used 2.2 vCPU-hours."]}}